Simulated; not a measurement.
{"formula": "Y4MgCu5", "space_group": "P4/mmm", "property": "Bader charges", "method": {"name": "r²SCAN, with Bader's analysis of the density", "program": "our DFT code", "known_error": "In our tests on over 100 crystals, our DFT code's and VASP's mean charges of an element differed by 0.01 e in the median, and by about 0.3 e at most, in perchlorates, where our DFT code's match a calculation with all the electrons."}, "notes": ["A Bader charge is not an oxidation state: in a salt it's usually smaller, and in an alloy it also counts how the atoms share the space.", "Our own script averages the atoms' charges, and gives any maximum of the density on a bond between two like atoms of a non-metal or metalloid to those atoms.", "Electrons between the atoms, as in an electride, count as an atom's unless the density has a maximum there."], "values": {"mean_charges_e": {"Y": 1.5, "Mg": 1.5, "Cu": -1.5}, "mean_basin_volumes_Å3": {"Y": 16.5, "Mg": 6.7, "Cu": 24.9}}, "structure": {"cell": {"a": 3.412, "c": 16.98}, "sites": [["Y", "2g", 0, 0, 0.1899], ["Y", "2g", 0, 0, 0.3964], ["Mg", "1a", 0, 0, 0], ["Cu", "1d", 0.5, 0.5, 0.5], ["Cu", "2h", 0.5, 0.5, 0.0841], ["Cu", "2h", 0.5, 0.5, 0.2932]], "relaxed_in": "r²SCAN", "starting_structure": "a calculated one from the Alexandria database"}, "ground_state": {"method": "r²SCAN", "program": "our DFT code", "energy_above_hull_meV_per_atom": 69, "magnetic_order": "none"}, "run_times": {"this_property": ["Our DFT code, r²SCAN single point with Bader charges (10 atoms, 400 k-points): 35 s on 4 vCPUs (AMD EPYC)."]}}